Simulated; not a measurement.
{"material": "amorphous Ti₀.₉Nb₀.₁O₁.₂₅N₀.₅₃ on GaN", "family": "amorphous insulators on GaN and silicon carbide", "design": {"channel": "GaN", "host": "Ti", "guest": "Nb", "share": 0.1, "nitrogen": 0.3}, "what": "one periodic stack of amorphous Ti₀.₉Nb₀.₁O₁.₂₅N₀.₅₃ and GaN(0001), with two interfaces", "formula": "Ga120Nb4Ti36H18N144O55", "method": "Quenched from the melt with the learned potential PET-MAD, and partly relaxed in r²SCAN with the channel's inner planes held. The barriers use this stack's line-up, HSE06 edges for the channel, and dielectric-dependent PBE0 edges for the vibrating glass. The channel is two mirrored halves, whose backs are capped with hydrogen and face each other across a gap.", "check_against_measurements": {"summary": "Barriers for holes were compared with 18 photoemission values from three groups, mostly of simple oxides on GaN. A change of insulator within one group's values was 0.63 eV off, against 1.03 eV for predicting no change, but among the metal oxides alone it was hardly better than predicting no change. Barriers for electrons failed the same check (1.6 eV off, no better than no change), and oxynitrides, the interface's own dipole and the other properties are unchecked.", "properties": {"barrier for holes": {"bar": "missed, with an error in a change of 0.63 eV, where 0.5 was allowed and predicting no change gives 1.03", "least_change_taken_as_resolved": "0.65 eV"}}, "failed": {"barrier for electrons": "an error in a change of 1.63 eV, against a bar of 0.50 and 1.60 for predicting no change"}}, "known_limit": "Against 12 measured cases on GaN and SiC, ten of this method's conduction edges were within about 0.8 eV, as often high as low. MgO's was about 3 eV too low, and that of an oxide of Al and Ti 1.5 eV too high. So a change in the barrier for electrons between insulators was no better than predicting none.", "caveats": ["By our own rule, a cell is partly crystallised if its cations' strongest Bragg peak is over half a perfect crystal's. Glassy ones have 0.15 to 0.4 of it, and some lie between.", "The hybrid's gaps of these glasses can miss those of real films by about 2 eV either way. Silica's is 9.9 eV against a measured 8.9 (Afanas'ev and Stesmans, 2000), and MgO's barriers on GaN are 2.3 eV for holes and 0.1 for electrons, against a measured 1.2 and 2.8 (Supardan and colleagues, 2019)."], "against_photoemission": "This very pair wasn't compared. In the check's TiO₂ on GaN, the insulator's conduction edge over the channel's valence edge is 0.53 eV above one group's measured value, and the barrier for holes is 0.34 eV above one group's measured value. Nitrogen moves the valence edge, and this design may miss by another amount.", "quench_ps": 13.8, "partly_crystallised": false, "strongest_bragg_peak_of_the_cations": 0.282, "barriers_ev": {"electrons": 0.255, "holes": -0.193}, "r2scan_gap_at_one_k_point_ev": 1.979, "largest_force_left_ev_angstrom": 0.961, "structure_from_learned_potential": {"lattice_angstrom": [[9.567, 5.524, 0.0], [-9.567, 5.524, 0.0], [0.0, 0.0, 43.804]], "sites_fractional": [["Ga", 0.0016, 0.5029, 0.6398], ["Ga", 0.1641, 0.8349, 0.6421], ["Ga", 0.9994, 0.0039, 0.6398], ["Ga", 0.1654, 0.335, 0.6385], ["Ga", 0.3311, 0.6671, 0.6392], ["Ga", 0.3312, 0.1685, 0.6405], ["Ga", 0.4959, 0.4985, 0.6387], ["Ga", 0.666, 0.8385, 0.6421], ["Ga", 0.4947, 0.0012, 0.6423], ["Ga", 0.6675, 0.3359, 0.6402], ["Ga", 0.8293, 0.6687, 0.6409], ["Ga", 0.8325, 0.1695, 0.64], ["N", 0.165, 0.6704, 0.6256], ["N", 0.3304, 0.0005, 0.6259], ["N", 0.166, 0.1679, 0.6249], ["N", 0.3319, 0.5009, 0.6246], ["N", 0.4993, 0.8362, 0.6269], ["N", 0.5003, 0.3323, 0.6252], ["N", 0.6637, 0.6704, 0.6268], ["N", 0.8307, 0.0015, 0.6258], ["N", 0.6635, 0.1671, 0.6264], ["N", 0.8341, 0.5044, 0.6262], ["N", 0.9963, 0.8344, 0.6267], ["N", 0.9984, 0.3351, 0.6249], ["Ga", 0.1663, 0.6675, 0.5812], ["Ga", 0.333, 0.9998, 0.5816], ["Ga", 0.1669, 0.1666, 0.5808], ["Ga", 0.3331, 0.5, 0.5805], ["Ga", 0.5004, 0.8343, 0.5818], ["Ga", 0.5, 0.3324, 0.5809], ["Ga", 0.6667, 0.6678, 0.5816], ["Ga", 0.8328, 1.0, 0.5813], ["Ga", 0.6658, 0.1664, 0.5816], ["Ga", 0.8335, 0.5007, 0.5813], ["Ga", 0.9999, 0.8334, 0.5817], ["Ga", 0.9997, 0.3335, 0.5808], ["N", 0.0, 0.5, 0.5666], ["N", 0.1667, 0.8333, 0.5666], ["N", 0.0, 0.0, 0.5666], ["N", 0.1667, 0.3333, 0.5666], ["N", 0.3333, 0.6667, 0.5666], ["N", 0.3333, 0.1667, 0.5666], ["N", 0.5, 0.5, 0.5666], ["N", 0.6667, 0.8333, 0.5666], ["N", 0.5, 0.0, 0.5666], ["N", 0.6667, 0.3333, 0.5666], ["N", 0.8333, 0.6667, 0.5666], ["N", 0.8333, 0.1667, 0.5666], ["Ga", 0.0, 0.5, 0.5219], ["Ga", 0.1667, 0.8333, 0.5219], ["Ga", 0.0, 0.0, 0.5219], ["Ga", 0.1667, 0.3333, 0.5219], ["Ga", 0.3333, 0.6667, 0.5219], ["Ga", 0.3333, 0.1667, 0.5219], ["Ga", 0.5, 0.5, 0.5219], ["Ga", 0.6667, 0.8333, 0.5219], ["Ga", 0.5, 0.0, 0.5219], ["Ga", 0.6667, 0.3333, 0.5219], ["Ga", 0.8333, 0.6667, 0.5219], ["Ga", 0.8333, 0.1667, 0.5219], ["N", 0.1667, 0.6667, 0.5073], ["N", 0.3333, 1.0, 0.5073], ["N", 0.1667, 0.1667, 0.5073], ["N", 0.3333, 0.5, 0.5073], ["N", 0.5, 0.8333, 0.5073], ["N", 0.5, 0.3333, 0.5073], ["N", 0.6667, 0.6667, 0.5073], ["N", 0.8333, 1.0, 0.5073], ["N", 0.6667, 0.1667, 0.5073], ["N", 0.8333, 0.5, 0.5073], ["N", 0.0, 0.8333, 0.5073], ["N", 1.0, 0.3333, 0.5073], ["Ga", 0.1667, 0.6667, 0.4627], ["Ga", 0.3333, 1.0, 0.4627], ["Ga", 0.1667, 0.1667, 0.4627], ["Ga", 0.3333, 0.5, 0.4627], ["Ga", 0.5, 0.8333, 0.4627], ["Ga", 0.5, 0.3333, 0.4627], ["Ga", 0.6667, 0.6667, 0.4627], ["Ga", 0.8333, 1.0, 0.4627], ["Ga", 0.6667, 0.1667, 0.4627], ["Ga", 0.8333, 0.5, 0.4627], ["Ga", 0.0, 0.8333, 0.4627], ["Ga", 1.0, 0.3333, 0.4627], ["N", 0.0, 0.5, 0.448], ["N", 0.1667, 0.8333, 0.448], ["N", 0.0, 0.0, 0.448], ["N", 0.1667, 0.3333, 0.448], ["N", 0.3333, 0.6667, 0.448], ["N", 0.3333, 0.1667, 0.448], ["N", 0.5, 0.5, 0.448], ["N", 0.6667, 0.8333, 0.448], ["N", 0.5, 0.0, 0.448], ["N", 0.6667, 0.3333, 0.448], ["N", 0.8333, 0.6667, 0.448], ["N", 0.8333, 0.1667, 0.448], ["Ga", 0.0, 0.5, 0.4034], ["Ga", 0.1667, 0.8333, 0.4034], ["Ga", 0.0, 0.0, 0.4034], ["Ga", 0.1667, 0.3333, 0.4034], ["Ga", 0.3333, 0.6667, 0.4034], ["Ga", 0.3333, 0.1667, 0.4034], ["Ga", 0.5, 0.5, 0.4034], ["Ga", 0.6667, 0.8333, 0.4034], ["Ga", 0.5, 0.0, 0.4034], ["Ga", 0.6667, 0.3333, 0.4034], ["Ga", 0.8333, 0.6667, 0.4034], ["Ga", 0.8333, 0.1667, 0.4034], ["N", 0.1667, 0.6667, 0.3887], ["N", 0.3333, 1.0, 0.3887], ["N", 0.1667, 0.1667, 0.3887], ["N", 0.3333, 0.5, 0.3887], ["N", 0.5, 0.8333, 0.3887], ["N", 0.5, 0.3333, 0.3887], ["N", 0.6667, 0.6667, 0.3887], ["N", 0.8333, 1.0, 0.3887], ["N", 0.6667, 0.1667, 0.3887], ["N", 0.8333, 0.5, 0.3887], ["N", 0.0, 0.8333, 0.3887], ["N", 1.0, 0.3333, 0.3887], ["H", 0.3333, 1.0, 0.3655], ["H", 0.1667, 0.1667, 0.3655], ["H", 0.3333, 0.5, 0.3655], ["H", 0.5, 0.8333, 0.3655], ["H", 0.6667, 0.6667, 0.3655], ["H", 0.6667, 0.1667, 0.3655], ["H", 0.8333, 0.5, 0.3655], ["H", 0.0, 0.8333, 0.3655], ["H", 1.0, 0.3333, 0.3655], ["Ga", 0.9994, 0.501, 0.9994], ["Ga", 0.1641, 0.8331, 0.0017], ["Ga", 1.0, 0.0027, 0.0001], ["Ga", 0.1664, 0.3363, 0.0021], ["Ga", 0.3355, 0.6679, 0.9994], ["Ga", 0.3316, 0.1677, 0.997], ["Ga", 0.5016, 0.5019, 0.0004], ["Ga", 0.665, 0.832, 0.0003], ["Ga", 0.4923, 0.9949, 0.9987], ["Ga", 0.6697, 0.3354, 0.0018], ["Ga", 0.8346, 0.6666, 0.0011], ["Ga", 0.8272, 0.1682, 0.0009], ["N", 0.168, 0.6674, 0.0142], ["N", 0.3303, 0.0024, 0.014], ["N", 0.1684, 0.1693, 0.0142], ["N", 0.337, 0.5033, 0.0153], ["N", 0.5002, 0.8343, 0.0146], ["N", 0.4979, 0.3322, 0.0131], ["N", 0.6678, 0.6679, 0.0149], ["N", 0.8315, 0.0017, 0.0141], ["N", 0.6584, 0.1624, 0.0144], ["N", 0.8358, 0.5004, 0.0161], ["N", 0.9985, 0.8354, 0.0153], ["N", 0.9951, 0.3329, 0.0146], ["Ga", 0.167, 0.6664, 0.0591], ["Ga", 0.3335, 0.0011, 0.0589], ["Ga", 0.1676, 0.1668, 0.059], ["Ga", 0.3345, 0.5012, 0.0596], ["Ga", 0.5001, 0.8337, 0.0591], ["Ga", 0.4989, 0.3327, 0.0588], ["Ga", 0.667, 0.6669, 0.0595], ["Ga", 0.8332, 0.0001, 0.0591], ["Ga", 0.6652, 0.1655, 0.0593], ["Ga", 0.8343, 0.5002, 0.0599], ["Ga", 0.9997, 0.8336, 0.0596], ["Ga", 0.999, 0.3335, 0.0594], ["N", 0.0, 0.5, 0.0739], ["N", 0.1667, 0.8333, 0.0739], ["N", 0.0, 0.0, 0.0739], ["N", 0.1667, 0.3333, 0.0739], ["N", 0.3333, 0.6667, 0.0739], ["N", 0.3333, 0.1667, 0.0739], ["N", 0.5, 0.5, 0.0739], ["N", 0.6667, 0.8333, 0.0739], ["N", 0.5, 0.0, 0.0739], ["N", 0.6667, 0.3333, 0.0739], ["N", 0.8333, 0.6667, 0.0739], ["N", 0.8333, 0.1667, 0.0739], ["Ga", 0.0, 0.5, 0.1186], ["Ga", 0.1667, 0.8333, 0.1186], ["Ga", 0.0, 0.0, 0.1186], ["Ga", 0.1667, 0.3333, 0.1186], ["Ga", 0.3333, 0.6667, 0.1186], ["Ga", 0.3333, 0.1667, 0.1186], ["Ga", 0.5, 0.5, 0.1186], ["Ga", 0.6667, 0.8333, 0.1186], ["Ga", 0.5, 0.0, 0.1186], ["Ga", 0.6667, 0.3333, 0.1186], ["Ga", 0.8333, 0.6667, 0.1186], ["Ga", 0.8333, 0.1667, 0.1186], ["N", 0.1667, 0.6667, 0.1332], ["N", 0.3333, 1.0, 0.1332], ["N", 0.1667, 0.1667, 0.1332], ["N", 0.3333, 0.5, 0.1332], ["N", 0.5, 0.8333, 0.1332], ["N", 0.5, 0.3333, 0.1332], ["N", 0.6667, 0.6667, 0.1332], ["N", 0.8333, 1.0, 0.1332], ["N", 0.6667, 0.1667, 0.1332], ["N", 0.8333, 0.5, 0.1332], ["N", 0.0, 0.8333, 0.1332], ["N", 1.0, 0.3333, 0.1332], ["Ga", 0.1667, 0.6667, 0.1779], ["Ga", 0.3333, 1.0, 0.1779], ["Ga", 0.1667, 0.1667, 0.1779], ["Ga", 0.3333, 0.5, 0.1779], ["Ga", 0.5, 0.8333, 0.1779], ["Ga", 0.5, 0.3333, 0.1779], ["Ga", 0.6667, 0.6667, 0.1779], ["Ga", 0.8333, 1.0, 0.1779], ["Ga", 0.6667, 0.1667, 0.1779], ["Ga", 0.8333, 0.5, 0.1779], ["Ga", 0.0, 0.8333, 0.1779], ["Ga", 1.0, 0.3333, 0.1779], ["N", 0.0, 0.5, 0.1925], ["N", 0.1667, 0.8333, 0.1925], ["N", 0.0, 0.0, 0.1925], ["N", 0.1667, 0.3333, 0.1925], ["N", 0.3333, 0.6667, 0.1925], ["N", 0.3333, 0.1667, 0.1925], ["N", 0.5, 0.5, 0.1925], ["N", 0.6667, 0.8333, 0.1925], ["N", 0.5, 0.0, 0.1925], ["N", 0.6667, 0.3333, 0.1925], ["N", 0.8333, 0.6667, 0.1925], ["N", 0.8333, 0.1667, 0.1925], ["Ga", 0.0, 0.5, 0.2372], ["Ga", 0.1667, 0.8333, 0.2372], ["Ga", 0.0, 0.0, 0.2372], ["Ga", 0.1667, 0.3333, 0.2372], ["Ga", 0.3333, 0.6667, 0.2372], ["Ga", 0.3333, 0.1667, 0.2372], ["Ga", 0.5, 0.5, 0.2372], ["Ga", 0.6667, 0.8333, 0.2372], ["Ga", 0.5, 0.0, 0.2372], ["Ga", 0.6667, 0.3333, 0.2372], ["Ga", 0.8333, 0.6667, 0.2372], ["Ga", 0.8333, 0.1667, 0.2372], ["N", 0.1667, 0.6667, 0.2518], ["N", 0.3333, 1.0, 0.2518], ["N", 0.1667, 0.1667, 0.2518], ["N", 0.3333, 0.5, 0.2518], ["N", 0.5, 0.8333, 0.2518], ["N", 0.5, 0.3333, 0.2518], ["N", 0.6667, 0.6667, 0.2518], ["N", 0.8333, 1.0, 0.2518], ["N", 0.6667, 0.1667, 0.2518], ["N", 0.8333, 0.5, 0.2518], ["N", 0.0, 0.8333, 0.2518], ["N", 1.0, 0.3333, 0.2518], ["H", 0.3333, 1.0, 0.2751], ["H", 0.1667, 0.1667, 0.2751], ["H", 0.3333, 0.5, 0.2751], ["H", 0.5, 0.8333, 0.2751], ["H", 0.6667, 0.6667, 0.2751], ["H", 0.6667, 0.1667, 0.2751], ["H", 0.8333, 0.5, 0.2751], ["H", 0.0, 0.8333, 0.2751], ["H", 1.0, 0.3333, 0.2751], ["O", 0.1731, 0.3845, 0.9624], ["Ti", 0.3622, 0.8213, 0.93], ["O", 0.4943, 0.7976, 0.9054], ["N", 0.834, 0.1782, 0.6838], ["N", 0.1559, 0.8436, 0.6853], ["O", 0.0999, 0.1972, 0.7862], ["O", 0.132, 0.9567, 0.7371], ["O", 0.6717, 0.8373, 0.9569], ["N", 0.0989, 0.3464, 0.904], ["O", 0.8641, 0.346, 0.7874], ["O", 0.4062, 0.0975, 0.7423], ["O", 0.5882, 0.9329, 0.8436], ["Ti", 0.5972, 0.8884, 0.7881], ["Ti", 0.1731, 0.4971, 0.9344], ["Ti", 0.8311, 0.0059, 0.9432], ["N", 0.5237, 0.288, 0.7939], ["O", 0.3406, 0.3125, 0.8952], ["O", 0.1457, 0.8347, 0.9582], ["Nb", 0.7989, 0.1748, 0.769], ["Ti", 0.6551, 0.6157, 0.8279], ["O", 0.9935, 0.8322, 0.912], ["Ti", 0.6391, 0.0187, 0.7061], ["N", 0.5151, 0.6392, 0.8483], ["Ti", 0.3312, 0.3322, 0.7071], ["O", 0.2514, 0.0172, 0.9033], ["O", 0.8543, 0.0497, 0.9044], ["Ti", 0.8323, 0.7281, 0.8903], ["Ti", 0.2389, 0.7031, 0.7794], ["Nb", 0.3167, 0.015, 0.705], ["O", 0.2823, 0.4637, 0.7293], ["Ti", 0.4512, 0.2872, 0.833], ["O", 0.2101, 0.4888, 0.7877], ["Ti", 0.244, 0.9887, 0.8573], ["O", 0.3163, 0.8878, 0.7808], ["O", 0.922, 0.0743, 0.8478], ["O", 0.7034, 0.1813, 0.7308], ["O", 0.5955, 0.0731, 0.7856], ["O", 0.5835, 0.0748, 0.9041], ["O", 0.1514, 0.0812, 0.8548], ["Ti", 0.7906, 0.4128, 0.8702], ["N", 0.8364, 0.5664, 0.9026], ["N", 0.8424, 0.6341, 0.9591], ["N", 0.0567, 0.6586, 0.7941], ["N", 0.2657, 0.5932, 0.8538], ["Nb", 0.9906, 0.7844, 0.7126], ["O", 0.698, 0.2302, 0.8502], ["O", 0.3316, 0.0754, 0.819], ["O", 0.7234, 0.4326, 0.7421], ["N", 0.9691, 0.642, 0.7348], ["N", 0.0008, 0.361, 0.7339], ["Ti", 0.1817, 0.5436, 0.7085], ["Ti", 0.9428, 0.2239, 0.8821], ["N", 0.9865, 0.919, 0.7976], ["Ti", 0.705, 0.2273, 0.9286], ["O", 0.305, 0.6382, 0.6801], ["N", 0.8397, 0.3104, 0.8998], ["Ti", 0.1356, 0.9796, 0.9384], ["Ti", 0.4568, 0.7623, 0.8623], ["O", 0.4393, 0.1603, 0.8672], ["O", 0.6651, 0.6622, 0.9109], ["O", 0.1578, 0.3237, 0.681], ["Ti", 0.8947, 0.5272, 0.7725], ["Ti", 0.0262, 0.0196, 0.7584], ["O", 0.6762, 0.7821, 0.802], ["Ti", 0.0011, 0.1683, 0.702], ["O", 0.5313, 0.5211, 0.9574], ["Ti", 0.4327, 0.0814, 0.7826], ["N", 0.4895, 0.4643, 0.681], ["Ti", 0.1546, 0.6708, 0.8668], ["Ti", 0.8561, 0.3388, 0.7058], ["O", 0.3474, 0.8724, 0.8656], ["Ti", 0.8428, 0.9276, 0.821], ["Ti", 0.3996, 0.2094, 0.91], ["O", 0.472, 0.366, 0.7338], ["O", 0.3098, 0.1486, 0.9532], ["Ti", 0.6887, 0.509, 0.9366], ["N", 0.3554, 0.6794, 0.9557], ["O", 0.7033, 0.3702, 0.6829], ["O", 0.9042, 0.0967, 0.7402], ["O", 0.0749, 0.3189, 0.8488], ["N", 0.3226, 0.1667, 0.6844], ["N", 0.6136, 0.8953, 0.7437], ["Ti", 0.1433, 0.3528, 0.758], ["O", 0.1007, 0.8041, 0.8485], ["O", 0.5961, 0.3231, 0.9115], ["Ti", 0.3671, 0.5431, 0.8168], ["O", 0.8097, 0.6652, 0.6847], ["O", 0.6951, 0.3489, 0.96], ["O", 0.449, 0.9632, 0.9572], ["O", 0.2284, 0.6719, 0.7383], ["N", 0.8274, 0.7552, 0.847], ["O", 0.9877, 0.0215, 0.6817], ["Ti", 0.9936, 0.6587, 0.9332], ["Ti", 0.6952, 0.8035, 0.7246], ["N", 0.17, 0.6763, 0.9098], ["N", 0.7979, 0.0396, 0.7946], ["O", 0.3522, 0.5342, 0.9107], ["O", 0.6237, 0.4426, 0.8487], ["O", 0.0253, 0.524, 0.9565], ["N", 0.3095, 0.3494, 0.8349], ["O", 0.877, 0.8601, 0.7362], ["O", 0.414, 0.732, 0.7997], ["O", 0.7953, 0.1491, 0.9577], ["O", 0.6711, 0.8678, 0.6856], ["Nb", 0.642, 0.488, 0.7052], ["O", 0.6347, 0.6242, 0.7343], ["Ti", 0.5042, 0.6565, 0.9326], ["Ti", 0.9652, 0.7471, 0.8145], ["Ti", 0.1139, 0.1934, 0.8292], ["N", 0.999, 0.0148, 0.9565], ["O", 0.5039, 0.5233, 0.7946], ["O", 0.9616, 0.522, 0.8558], ["Ti", 0.5568, 0.0678, 0.8635], ["Ti", 0.6008, 0.4498, 0.7718], ["N", 0.4834, 0.0031, 0.6865], ["Ti", 0.2521, 0.4157, 0.876], ["N", 0.7827, 0.5841, 0.7949], ["O", 0.0056, 0.4864, 0.6823], ["O", 0.157, 0.2034, 0.7316]]}, "structure_after_r2scan": {"lattice_angstrom": [[9.567, 5.524, 0.0], [-9.567, 5.524, 0.0], [0.0, 0.0, 43.804]], "sites_fractional": [["Ga", 0.0042, 0.5015, 0.6396], ["Ga", 0.1665, 0.8336, 0.6421], ["Ga", 0.0012, 0.003, 0.6394], ["Ga", 0.1676, 0.3342, 0.6389], ["Ga", 0.3346, 0.6669, 0.639], ["Ga", 0.3332, 0.1677, 0.6409], ["Ga", 0.4999, 0.4977, 0.6402], ["Ga", 0.6684, 0.8388, 0.6422], ["Ga", 0.4971, 0.0013, 0.642], ["Ga", 0.6711, 0.337, 0.6414], ["Ga", 0.8327, 0.6692, 0.6402], ["Ga", 0.8346, 0.1688, 0.6397], ["N", 0.1679, 0.6691, 0.6256], ["N", 0.3321, 0.0, 0.626], ["N", 0.1683, 0.168, 0.625], ["N", 0.3355, 0.4997, 0.6251], ["N", 0.502, 0.8364, 0.6268], ["N", 0.5034, 0.3319, 0.6257], ["N", 0.6656, 0.6702, 0.627], ["N", 0.8325, 0.0008, 0.6255], ["N", 0.6659, 0.1682, 0.6265], ["N", 0.8371, 0.5041, 0.6261], ["N", 0.9995, 0.8345, 0.6263], ["N", 0.0012, 0.3344, 0.6247], ["Ga", 0.1666, 0.6674, 0.5813], ["Ga", 0.3332, 1.0, 0.5817], ["Ga", 0.1673, 0.1669, 0.581], ["Ga", 0.3337, 0.4997, 0.5809], ["Ga", 0.5009, 0.8344, 0.5818], ["Ga", 0.5004, 0.3325, 0.5814], ["Ga", 0.6664, 0.6677, 0.5818], ["Ga", 0.8329, 0.9999, 0.5812], ["Ga", 0.666, 0.1669, 0.5818], ["Ga", 0.8337, 0.5004, 0.5814], ["Ga", 0.0004, 0.8335, 0.5816], ["Ga", 0.0001, 0.3333, 0.5807], ["N", 0.0, 0.5, 0.5666], ["N", 0.1667, 0.8333, 0.5666], ["N", 0.0, 0.0, 0.5666], ["N", 0.1667, 0.3333, 0.5666], ["N", 0.3333, 0.6667, 0.5666], ["N", 0.3333, 0.1667, 0.5666], ["N", 0.5, 0.5, 0.5666], ["N", 0.6667, 0.8333, 0.5666], ["N", 0.5, 0.0, 0.5666], ["N", 0.6667, 0.3333, 0.5666], ["N", 0.8333, 0.6667, 0.5666], ["N", 0.8333, 0.1667, 0.5666], ["Ga", 0.0, 0.5, 0.5219], ["Ga", 0.1667, 0.8333, 0.5219], ["Ga", 0.0, 0.0, 0.5219], ["Ga", 0.1667, 0.3333, 0.5219], ["Ga", 0.3333, 0.6667, 0.5219], ["Ga", 0.3333, 0.1667, 0.5219], ["Ga", 0.5, 0.5, 0.5219], ["Ga", 0.6667, 0.8333, 0.5219], ["Ga", 0.5, 0.0, 0.5219], ["Ga", 0.6667, 0.3333, 0.5219], ["Ga", 0.8333, 0.6667, 0.5219], ["Ga", 0.8333, 0.1667, 0.5219], ["N", 0.1667, 0.6667, 0.5073], ["N", 0.3333, 1.0, 0.5073], ["N", 0.1667, 0.1667, 0.5073], ["N", 0.3333, 0.5, 0.5073], ["N", 0.5, 0.8333, 0.5073], ["N", 0.5, 0.3333, 0.5073], ["N", 0.6667, 0.6667, 0.5073], ["N", 0.8333, 1.0, 0.5073], ["N", 0.6667, 0.1667, 0.5073], ["N", 0.8333, 0.5, 0.5073], ["N", 0.0, 0.8333, 0.5073], ["N", 1.0, 0.3333, 0.5073], ["Ga", 0.1667, 0.6667, 0.4627], ["Ga", 0.3333, 1.0, 0.4627], ["Ga", 0.1667, 0.1667, 0.4627], ["Ga", 0.3333, 0.5, 0.4627], ["Ga", 0.5, 0.8333, 0.4627], ["Ga", 0.5, 0.3333, 0.4627], ["Ga", 0.6667, 0.6667, 0.4627], ["Ga", 0.8333, 1.0, 0.4627], ["Ga", 0.6667, 0.1667, 0.4627], ["Ga", 0.8333, 0.5, 0.4627], ["Ga", 0.0, 0.8333, 0.4627], ["Ga", 1.0, 0.3333, 0.4627], ["N", 0.0, 0.5, 0.448], ["N", 0.1667, 0.8333, 0.448], ["N", 0.0, 0.0, 0.448], ["N", 0.1667, 0.3333, 0.448], ["N", 0.3333, 0.6667, 0.448], ["N", 0.3333, 0.1667, 0.448], ["N", 0.5, 0.5, 0.448], ["N", 0.6667, 0.8333, 0.448], ["N", 0.5, 0.0, 0.448], ["N", 0.6667, 0.3333, 0.448], ["N", 0.8333, 0.6667, 0.448], ["N", 0.8333, 0.1667, 0.448], ["Ga", 0.0, 0.5, 0.4034], ["Ga", 0.1667, 0.8333, 0.4034], ["Ga", 0.0, 0.0, 0.4034], ["Ga", 0.1667, 0.3333, 0.4034], ["Ga", 0.3333, 0.6667, 0.4034], ["Ga", 0.3333, 0.1667, 0.4034], ["Ga", 0.5, 0.5, 0.4034], ["Ga", 0.6667, 0.8333, 0.4034], ["Ga", 0.5, 0.0, 0.4034], ["Ga", 0.6667, 0.3333, 0.4034], ["Ga", 0.8333, 0.6667, 0.4034], ["Ga", 0.8333, 0.1667, 0.4034], ["N", 0.1667, 0.6667, 0.3887], ["N", 0.3333, 1.0, 0.3887], ["N", 0.1667, 0.1667, 0.3887], ["N", 0.3333, 0.5, 0.3887], ["N", 0.5, 0.8333, 0.3887], ["N", 0.5, 0.3333, 0.3887], ["N", 0.6667, 0.6667, 0.3887], ["N", 0.8333, 1.0, 0.3887], ["N", 0.6667, 0.1667, 0.3887], ["N", 0.8333, 0.5, 0.3887], ["N", 0.0, 0.8333, 0.3887], ["N", 1.0, 0.3333, 0.3887], ["H", 0.3333, 1.0, 0.3655], ["H", 0.1667, 0.1667, 0.3655], ["H", 0.3333, 0.5, 0.3655], ["H", 0.5, 0.8333, 0.3655], ["H", 0.6667, 0.6667, 0.3655], ["H", 0.6667, 0.1667, 0.3655], ["H", 0.8333, 0.5, 0.3655], ["H", 0.0, 0.8333, 0.3655], ["H", 1.0, 0.3333, 0.3655], ["Ga", 0.997, 0.4996, 0.9997], ["Ga", 0.1606, 0.8319, 0.0013], ["Ga", 0.9962, 0.0022, 0.0003], ["Ga", 0.1645, 0.3359, 0.0018], ["Ga", 0.3337, 0.6682, 0.9986], ["Ga", 0.3277, 0.1655, 0.9971], ["Ga", 0.499, 0.5006, 0.0003], ["Ga", 0.6625, 0.8309, 0.0003], ["Ga", 0.4893, 0.9936, 0.9975], ["Ga", 0.668, 0.334, 0.0012], ["Ga", 0.8317, 0.6644, 0.0012], ["Ga", 0.8238, 0.1665, 0.0002], ["N", 0.1661, 0.667, 0.0142], ["N", 0.328, 0.0006, 0.0137], ["N", 0.1659, 0.1688, 0.0143], ["N", 0.3352, 0.5036, 0.0151], ["N", 0.4979, 0.8344, 0.0143], ["N", 0.4958, 0.3308, 0.013], ["N", 0.6653, 0.6667, 0.015], ["N", 0.8283, 0.001, 0.0144], ["N", 0.6556, 0.1606, 0.0142], ["N", 0.8336, 0.4986, 0.0163], ["N", 0.9959, 0.8347, 0.0154], ["N", 0.9924, 0.3309, 0.0145], ["Ga", 0.167, 0.6666, 0.0589], ["Ga", 0.3333, 0.0008, 0.0586], ["Ga", 0.1673, 0.1669, 0.059], ["Ga", 0.3343, 0.5014, 0.0593], ["Ga", 0.4995, 0.8338, 0.0588], ["Ga", 0.4988, 0.3325, 0.0585], ["Ga", 0.6667, 0.6668, 0.0594], ["Ga", 0.8327, 0.0002, 0.0591], ["Ga", 0.6646, 0.1651, 0.0589], ["Ga", 0.834, 0.4999, 0.0599], ["Ga", 0.9994, 0.8335, 0.0595], ["Ga", 0.9985, 0.3331, 0.0592], ["N", 0.0, 0.5, 0.0739], ["N", 0.1667, 0.8333, 0.0739], ["N", 0.0, 0.0, 0.0739], ["N", 0.1667, 0.3333, 0.0739], ["N", 0.3333, 0.6667, 0.0739], ["N", 0.3333, 0.1667, 0.0739], ["N", 0.5, 0.5, 0.0739], ["N", 0.6667, 0.8333, 0.0739], ["N", 0.5, 0.0, 0.0739], ["N", 0.6667, 0.3333, 0.0739], ["N", 0.8333, 0.6667, 0.0739], ["N", 0.8333, 0.1667, 0.0739], ["Ga", 0.0, 0.5, 0.1186], ["Ga", 0.1667, 0.8333, 0.1186], ["Ga", 0.0, 0.0, 0.1186], ["Ga", 0.1667, 0.3333, 0.1186], ["Ga", 0.3333, 0.6667, 0.1186], ["Ga", 0.3333, 0.1667, 0.1186], ["Ga", 0.5, 0.5, 0.1186], ["Ga", 0.6667, 0.8333, 0.1186], ["Ga", 0.5, 0.0, 0.1186], ["Ga", 0.6667, 0.3333, 0.1186], ["Ga", 0.8333, 0.6667, 0.1186], ["Ga", 0.8333, 0.1667, 0.1186], ["N", 0.1667, 0.6667, 0.1332], ["N", 0.3333, 1.0, 0.1332], ["N", 0.1667, 0.1667, 0.1332], ["N", 0.3333, 0.5, 0.1332], ["N", 0.5, 0.8333, 0.1332], ["N", 0.5, 0.3333, 0.1332], ["N", 0.6667, 0.6667, 0.1332], ["N", 0.8333, 1.0, 0.1332], ["N", 0.6667, 0.1667, 0.1332], ["N", 0.8333, 0.5, 0.1332], ["N", 0.0, 0.8333, 0.1332], ["N", 1.0, 0.3333, 0.1332], ["Ga", 0.1667, 0.6667, 0.1779], ["Ga", 0.3333, 1.0, 0.1779], ["Ga", 0.1667, 0.1667, 0.1779], ["Ga", 0.3333, 0.5, 0.1779], ["Ga", 0.5, 0.8333, 0.1779], ["Ga", 0.5, 0.3333, 0.1779], ["Ga", 0.6667, 0.6667, 0.1779], ["Ga", 0.8333, 1.0, 0.1779], ["Ga", 0.6667, 0.1667, 0.1779], ["Ga", 0.8333, 0.5, 0.1779], ["Ga", 0.0, 0.8333, 0.1779], ["Ga", 1.0, 0.3333, 0.1779], ["N", 0.0, 0.5, 0.1925], ["N", 0.1667, 0.8333, 0.1925], ["N", 0.0, 0.0, 0.1925], ["N", 0.1667, 0.3333, 0.1925], ["N", 0.3333, 0.6667, 0.1925], ["N", 0.3333, 0.1667, 0.1925], ["N", 0.5, 0.5, 0.1925], ["N", 0.6667, 0.8333, 0.1925], ["N", 0.5, 0.0, 0.1925], ["N", 0.6667, 0.3333, 0.1925], ["N", 0.8333, 0.6667, 0.1925], ["N", 0.8333, 0.1667, 0.1925], ["Ga", 0.0, 0.5, 0.2372], ["Ga", 0.1667, 0.8333, 0.2372], ["Ga", 0.0, 0.0, 0.2372], ["Ga", 0.1667, 0.3333, 0.2372], ["Ga", 0.3333, 0.6667, 0.2372], ["Ga", 0.3333, 0.1667, 0.2372], ["Ga", 0.5, 0.5, 0.2372], ["Ga", 0.6667, 0.8333, 0.2372], ["Ga", 0.5, 0.0, 0.2372], ["Ga", 0.6667, 0.3333, 0.2372], ["Ga", 0.8333, 0.6667, 0.2372], ["Ga", 0.8333, 0.1667, 0.2372], ["N", 0.1667, 0.6667, 0.2518], ["N", 0.3333, 1.0, 0.2518], ["N", 0.1667, 0.1667, 0.2518], ["N", 0.3333, 0.5, 0.2518], ["N", 0.5, 0.8333, 0.2518], ["N", 0.5, 0.3333, 0.2518], ["N", 0.6667, 0.6667, 0.2518], ["N", 0.8333, 1.0, 0.2518], ["N", 0.6667, 0.1667, 0.2518], ["N", 0.8333, 0.5, 0.2518], ["N", 0.0, 0.8333, 0.2518], ["N", 1.0, 0.3333, 0.2518], ["H", 0.3333, 1.0, 0.2751], ["H", 0.1667, 0.1667, 0.2751], ["H", 0.3333, 0.5, 0.2751], ["H", 0.5, 0.8333, 0.2751], ["H", 0.6667, 0.6667, 0.2751], ["H", 0.6667, 0.1667, 0.2751], ["H", 0.8333, 0.5, 0.2751], ["H", 0.0, 0.8333, 0.2751], ["H", 1.0, 0.3333, 0.2751], ["O", 0.1728, 0.3841, 0.9623], ["Ti", 0.3627, 0.8249, 0.9269], ["O", 0.5013, 0.8009, 0.9061], ["N", 0.8354, 0.1773, 0.6832], ["N", 0.1596, 0.8374, 0.6852], ["O", 0.0846, 0.1925, 0.7855], ["O", 0.1396, 0.9436, 0.7372], ["O", 0.6657, 0.8329, 0.9573], ["N", 0.0889, 0.3479, 0.9046], ["O", 0.8569, 0.339, 0.7852], ["O", 0.4136, 0.0985, 0.7416], ["O", 0.565, 0.9284, 0.8412], ["Ti", 0.5929, 0.8881, 0.7876], ["Ti", 0.1701, 0.4999, 0.9352], ["Ti", 0.8206, 0.0009, 0.9425], ["N", 0.4812, 0.2663, 0.796], ["O", 0.3195, 0.3079, 0.8954], ["O", 0.1323, 0.8317, 0.9585], ["Nb", 0.8096, 0.1696, 0.7672], ["Ti", 0.6504, 0.6165, 0.827], ["O", 0.98, 0.8268, 0.9123], ["Ti", 0.6406, 0.0216, 0.7057], ["N", 0.5144, 0.647, 0.8475], ["Ti", 0.3396, 0.3351, 0.7064], ["O", 0.2311, 0.0188, 0.9026], ["O", 0.8473, 0.046, 0.9037], ["Ti", 0.8223, 0.7201, 0.8898], ["Ti", 0.2301, 0.6932, 0.7768], ["Nb", 0.3186, 0.0136, 0.7052], ["O", 0.2879, 0.4613, 0.7294], ["Ti", 0.4312, 0.2826, 0.837], ["O", 0.2035, 0.4882, 0.7876], ["Ti", 0.2442, 0.9821, 0.8585], ["O", 0.3133, 0.8807, 0.7772], ["O", 0.935, 0.0669, 0.8482], ["O", 0.7084, 0.1835, 0.7304], ["O", 0.6, 0.0738, 0.7837], ["O", 0.5761, 0.075, 0.8998], ["O", 0.182, 0.0935, 0.8451], ["Ti", 0.786, 0.4131, 0.8692], ["N", 0.8269, 0.5595, 0.9029], ["N", 0.834, 0.6281, 0.9595], ["N", 0.0466, 0.6518, 0.7908], ["N", 0.2631, 0.5968, 0.8537], ["Nb", 0.9928, 0.7673, 0.7122], ["O", 0.6876, 0.2355, 0.8472], ["O", 0.3755, 0.0415, 0.8258], ["O", 0.6989, 0.417, 0.7449], ["N", 0.9416, 0.6048, 0.7309], ["N", 0.9971, 0.3338, 0.7339], ["Ti", 0.1895, 0.5337, 0.7056], ["Ti", 0.9359, 0.2232, 0.8826], ["N", 0.9852, 0.9075, 0.7963], ["Ti", 0.6881, 0.2171, 0.9268], ["O", 0.32, 0.6421, 0.6802], ["N", 0.8269, 0.3063, 0.8987], ["Ti", 0.1194, 0.9736, 0.9384], ["Ti", 0.4547, 0.7641, 0.8633], ["O", 0.4293, 0.1645, 0.8709], ["O", 0.6585, 0.6593, 0.9111], ["O", 0.1647, 0.3287, 0.6815], ["Ti", 0.8775, 0.5144, 0.7715], ["Ti", 0.0297, 0.0043, 0.757], ["O", 0.6764, 0.7826, 0.8015], ["Ti", 0.0029, 0.1641, 0.7028], ["O", 0.5238, 0.5175, 0.9575], ["Ti", 0.4348, 0.0706, 0.7823], ["N", 0.4991, 0.4603, 0.6822], ["Ti", 0.1507, 0.6697, 0.8682], ["Ti", 0.8583, 0.335, 0.705], ["O", 0.3341, 0.8603, 0.8739], ["Ti", 0.8475, 0.9231, 0.82], ["Ti", 0.3822, 0.2095, 0.9114], ["O", 0.4659, 0.3703, 0.7361], ["O", 0.2966, 0.1407, 0.954], ["Ti", 0.6801, 0.504, 0.9368], ["N", 0.3507, 0.6793, 0.9548], ["O", 0.716, 0.3757, 0.6838], ["O", 0.8838, 0.0572, 0.7365], ["O", 0.0622, 0.318, 0.8493], ["N", 0.3223, 0.1637, 0.6846], ["N", 0.6108, 0.8966, 0.7435], ["Ti", 0.1492, 0.3513, 0.7575], ["O", 0.1013, 0.8007, 0.8479], ["O", 0.5785, 0.3169, 0.9138], ["Ti", 0.3632, 0.5508, 0.8162], ["O", 0.8177, 0.6698, 0.6835], ["O", 0.6929, 0.345, 0.9598], ["O", 0.4463, 0.9636, 0.9555], ["O", 0.2121, 0.6531, 0.7365], ["N", 0.8238, 0.7501, 0.8465], ["O", 0.9922, 0.023, 0.681], ["Ti", 0.9856, 0.654, 0.9339], ["Ti", 0.7167, 0.8283, 0.7247], ["N", 0.1596, 0.6708, 0.9112], ["N", 0.7943, 0.0378, 0.796], ["O", 0.3468, 0.5365, 0.9095], ["O", 0.6028, 0.4381, 0.849], ["O", 0.0216, 0.5226, 0.9573], ["N", 0.3006, 0.358, 0.8356], ["O", 0.8898, 0.8432, 0.7368], ["O", 0.4091, 0.7281, 0.7968], ["O", 0.7844, 0.1415, 0.9573], ["O", 0.6783, 0.8752, 0.6856], ["Nb", 0.6578, 0.4998, 0.7081], ["O", 0.6448, 0.6419, 0.7308], ["Ti", 0.497, 0.6531, 0.9326], ["Ti", 0.96, 0.7326, 0.8143], ["Ti", 0.1092, 0.2002, 0.8279], ["N", 0.9882, 0.0131, 0.9571], ["O", 0.4953, 0.521, 0.7946], ["O", 0.955, 0.5243, 0.8548], ["Ti", 0.542, 0.074, 0.8579], ["Ti", 0.5731, 0.4267, 0.7741], ["N", 0.4858, 0.0042, 0.686], ["Ti", 0.2394, 0.4172, 0.8756], ["N", 0.7727, 0.5725, 0.7963], ["O", 0.0157, 0.4804, 0.6819], ["O", 0.1526, 0.1951, 0.732]]}, "definitions": "The barrier for holes is the channel's valence edge less the insulator's, and that for electrons is the insulator's conduction edge less the channel's. By our own rule, the glass's valence edge passes over one filled level for every 20 anions, which in oxides usually puts it 0.2 to 0.7 eV under the highest, and with nitrogen can put it further. Its conduction edge passes over up to as many empty levels that are spread over fewer than ten atoms.", "run_times": ["r²SCAN and HSE06 on the channel's crystal (4 atoms): 11 s on 16 vCPUs (Intel Xeon).", "melt, quench and vibrations of the glass with PET-MAD, 6 runs (106 atoms): 1,038 to 2,767 s each on 4 vCPUs (AMD EPYC, Intel Xeon).", "r²SCAN relaxation of the glass in the DFT code, 6 runs (106 atoms): 136 to 566 s each on 16 vCPUs (AMD EPYC, Intel Xeon).", "levels of the glass in the DFT code, once with HSE06 and twice with dielectric-dependent PBE0, 6 runs (106 atoms): 276 to 607 s each on 16 vCPUs (AMD EPYC, Intel Xeon).", "melt and quench of the insulator on the channel with PET-MAD, 10 runs (287 atoms): 681 to 1,826 s each on 16 vCPUs (AMD EPYC, Intel Xeon).", "r²SCAN relaxation of the stack in the DFT code, 10 runs (377 atoms): 422 to 1,109 s each on 16 vCPUs (AMD EPYC, Intel Xeon)."]}